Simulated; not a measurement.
{"formula": "C16H14N2O2S", "space_group": "P-1", "property": "electric field gradients and quadrupole couplings", "method": {"name": "r²SCAN+rVV10", "program": "dft", "known_error": "In our tests on 74 crystals, 83 quadrupole couplings of various elements lay typically 10% from the measured ones, and within 25% four times in five, though small ones can be far off."}, "notes": ["The gradients are for atoms at rest. Vzz is the tensor's principal value of largest size. A coupling is the size of eQVzz/h, for the isotope's tabulated quadrupole moment Q (Stone, IAEA, INDC(NDS)-0833, 2021). A site's number counts its element's sites in the structure's order.", "Our tests had no ²H, and no ¹⁴N in a molecule. Where water or a CH₃, NH₃ or NH₄ group turns, a measured coupling is an average, and can be far smaller.", "The remaining notes are on the crystal's structure and ground state.", "In a crystal of molecules, the gap in r²SCAN+rVV10 was typically 35 to 45% narrower than by G₀W₀ in our tests."], "caution": "Some of these results are doubtful; see the notes after them.", "structure": {"cell": {"a": 6.841, "b": 10.073, "c": 10.695, "alpha": 112.44, "beta": 88.73, "gamma": 97.54}, "sites": [["C", "2i", 0.0487, 0.2041, 0.4863], ["C", "2i", 0.0972, 0.0719, 0.3943], ["C", "2i", 0.1246, 0.7499, 0.5366], ["C", "2i", 0.1845, 0.9557, 0.7252], ["C", "2i", 0.195, 0.6565, 0.0926], ["C", "2i", 0.1926, 0.6126, 0.4427], ["C", "2i", 0.2056, 0.2244, 0.1566], ["C", "2i", 0.2125, 0.7427, 0.0177], ["C", "2i", 0.2343, 0.5142, 0.0311], ["C", "2i", 0.2393, 0.2921, 0.0555], ["C", "2i", 0.2689, 0.6876, 0.8827], ["C", "2i", 0.2861, 0.0211, 0.4105], ["C", "2i", 0.2893, 0.4561, 0.8966], ["C", "2i", 0.2927, 0.2261, 0.9248], ["C", "2i", 0.3068, 0.5459, 0.823], ["C", "2i", 0.3292, 0.3056, 0.8361], ["H", "2i", 0.1045, 0.2816, 0.2322], ["H", "2i", 0.0801, 0.5477, 0.3654], ["H", "2i", 0.1454, 0.2669, 0.5735], ["H", "2i", 0.1503, 0.6972, 0.1969], ["H", "2i", 0.1461, 0.1105, 0.1075], ["H", "2i", 0.1812, 0.8535, 0.0655], ["H", "2i", 0.2325, 0.5489, 0.4989], ["H", "2i", 0.2882, 0.9074, 0.3473], ["H", "2i", 0.2826, 0.7552, 0.8242], ["H", "2i", 0.316, 0.0418, 0.5165], ["H", "2i", 0.3253, 0.6382, 0.3926], ["H", "2i", 0.3443, 0.2298, 0.2086], ["H", "2i", 0.3525, 0.5009, 0.7191], ["H", "2i", 0.4085, 0.0837, 0.3808], ["O", "2i", 0.215, 0.4333, 0.1091], ["O", "2i", 0.3888, 0.2526, 0.7202], ["N", "2i", 0.0222, 0.0099, 0.7129], ["N", "2i", 0.2428, 0.8309, 0.6448], ["S", "2i", 0.348, 0.048, 0.8671]], "relaxed_in": "r²SCAN+rVV10", "starting_structure": "a measured one from the Crystallography Open Database"}, "values": {"sites": {"C1": {"Vzz_1e21_V_per_m2": 2.15, "asymmetry": 0.06}, "C2": {"Vzz_1e21_V_per_m2": 4.12, "asymmetry": 0.5}, "C3": {"Vzz_1e21_V_per_m2": 3.73, "asymmetry": 0.52}, "C4": {"Vzz_1e21_V_per_m2": 2.01, "asymmetry": 0.54}, "C5": {"Vzz_1e21_V_per_m2": 2.44, "asymmetry": 0.35}, "C6": {"Vzz_1e21_V_per_m2": 0.74, "asymmetry": 0.31}, "C7": {"Vzz_1e21_V_per_m2": 1.16, "asymmetry": 0.45}, "C8": {"Vzz_1e21_V_per_m2": 3.48, "asymmetry": 0.06}, "C9": {"Vzz_1e21_V_per_m2": -3.85, "asymmetry": 0.45}, "C10": {"Vzz_1e21_V_per_m2": -4.06, "asymmetry": 0.03}, "C11": {"Vzz_1e21_V_per_m2": 2.99, "asymmetry": 0.09}, "C12": {"Vzz_1e21_V_per_m2": 1.0, "asymmetry": 0.46}, "C13": {"Vzz_1e21_V_per_m2": 1.98, "asymmetry": 0.24}, "C14": {"Vzz_1e21_V_per_m2": 1.63, "asymmetry": 0.81}, "C15": {"Vzz_1e21_V_per_m2": 3.09, "asymmetry": 0.22}, "C16": {"Vzz_1e21_V_per_m2": 3.91, "asymmetry": 0.13}, "H1": {"Vzz_1e21_V_per_m2": 2.8, "asymmetry": 0.04, "isotope": "2H", "quadrupole_coupling_size_MHz": 0.194, "highest_NQR_line_MHz": 0.147}, "H2": {"Vzz_1e21_V_per_m2": 2.81, "asymmetry": 0.04, "isotope": "2H", "quadrupole_coupling_size_MHz": 0.194, "highest_NQR_line_MHz": 0.148}, "H3": {"Vzz_1e21_V_per_m2": 2.82, "asymmetry": 0.07, "isotope": "2H", "quadrupole_coupling_size_MHz": 0.195, "highest_NQR_line_MHz": 0.149}, "H4": {"Vzz_1e21_V_per_m2": 2.89, "asymmetry": 0.06, "isotope": "2H", "quadrupole_coupling_size_MHz": 0.2, "highest_NQR_line_MHz": 0.153}, "H5": {"Vzz_1e21_V_per_m2": 2.81, "asymmetry": 0.03, "isotope": "2H", "quadrupole_coupling_size_MHz": 0.194, "highest_NQR_line_MHz": 0.147}, "H6": {"Vzz_1e21_V_per_m2": 2.85, "asymmetry": 0.04, "isotope": "2H", "quadrupole_coupling_size_MHz": 0.197, "highest_NQR_line_MHz": 0.15}, "H7": {"Vzz_1e21_V_per_m2": 2.82, "asymmetry": 0.03, "isotope": "2H", "quadrupole_coupling_size_MHz": 0.195, "highest_NQR_line_MHz": 0.147}, "H8": {"Vzz_1e21_V_per_m2": 2.87, "asymmetry": 0.03, "isotope": "2H", "quadrupole_coupling_size_MHz": 0.199, "highest_NQR_line_MHz": 0.15}, "H9": {"Vzz_1e21_V_per_m2": 2.81, "asymmetry": 0.05, "isotope": "2H", "quadrupole_coupling_size_MHz": 0.194, "highest_NQR_line_MHz": 0.148}, "H10": {"Vzz_1e21_V_per_m2": 2.75, "asymmetry": 0.04, "isotope": "2H", "quadrupole_coupling_size_MHz": 0.19, "highest_NQR_line_MHz": 0.144}, "H11": {"Vzz_1e21_V_per_m2": 2.66, "asymmetry": 0.02, "isotope": "2H", "quadrupole_coupling_size_MHz": 0.184, "highest_NQR_line_MHz": 0.139}, "H12": {"Vzz_1e21_V_per_m2": 2.74, "asymmetry": 0.03, "isotope": "2H", "quadrupole_coupling_size_MHz": 0.189, "highest_NQR_line_MHz": 0.143}, "H13": {"Vzz_1e21_V_per_m2": 2.87, "asymmetry": 0.04, "isotope": "2H", "quadrupole_coupling_size_MHz": 0.198, "highest_NQR_line_MHz": 0.151}, "H14": {"Vzz_1e21_V_per_m2": 2.67, "asymmetry": 0.04, "isotope": "2H", "quadrupole_coupling_size_MHz": 0.185, "highest_NQR_line_MHz": 0.141}, "O1": {"Vzz_1e21_V_per_m2": 15.2, "asymmetry": 0.18, "isotope": "17O", "quadrupole_coupling_size_MHz": 9.41, "highest_NQR_line_MHz": 2.81}, "O2": {"Vzz_1e21_V_per_m2": -16.2, "asymmetry": 0.03, "isotope": "17O", "quadrupole_coupling_size_MHz": 10.1, "highest_NQR_line_MHz": 3.01}, "N1": {"Vzz_1e21_V_per_m2": -8.61, "asymmetry": 0.04, "Vzz_axis": "at 58° to its shortest bond (to C)", "isotope": "14N", "quadrupole_coupling_size_MHz": 4.26, "highest_NQR_line_MHz": 3.24}, "N2": {"Vzz_1e21_V_per_m2": -8.32, "asymmetry": 0.03, "Vzz_axis": "at 58° to its shortest bond (to C)", "isotope": "14N", "quadrupole_coupling_size_MHz": 4.11, "highest_NQR_line_MHz": 3.11}, "S": {"Vzz_1e21_V_per_m2": -23.2, "asymmetry": 0.81, "isotope": "33S", "quadrupole_coupling_size_MHz": 38.8, "highest_NQR_line_MHz": 21.4}}}, "ground_state": {"method": "r²SCAN+rVV10", "program": "dft", "energy_above_hull_meV_per_atom": 210, "magnetic_order": "none"}, "notes_on_the_results": {"notes": ["By Löwdin's projections, N1's p orbital along the axis of Vzz holds 1.60 electrons, and the two across it 1.17 each on average; N2's p orbital along the axis of Vzz holds 1.60 electrons, and the two across it 1.17 each on average. These counts move charge from anions to cations, so they compare only between sites with like neighbours, and to about 0.03 electron. In our tests such counts followed large changes of a gradient, but not always those of about 10%.", "Where the asymmetry is near 1, Vzz's sign and axis say little.", "The remaining notes are on the crystal's structure and ground state.", "Its volume ends 8% smaller than in the measured structure from which it began. The calculation leaves out thermal and zero-point expansion."]}, "run_times": {"this_property": ["r²SCAN+rVV10 single point with electric field gradients (70 atoms, 72 k-points): 31 s on 16 vCPUs (AMD EPYC).", "r²SCAN+rVV10 single point (70 atoms, 72 k-points): 55 s on 16 vCPUs (AMD EPYC).", "Together these used 23 vCPU-minutes."]}}